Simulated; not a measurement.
{"formula": "C9H20LiN3O2S", "space_group": "P-1", "property": "electric field gradients and quadrupole couplings", "method": {"name": "r²SCAN+rVV10", "program": "dft", "known_error": "In our tests on 74 crystals, 83 quadrupole couplings of various elements lay typically 10% from the measured ones, and within 25% four times in five, though small ones can be far off."}, "notes": ["The gradients are for atoms at rest. Vzz is the tensor's principal value of largest size. A coupling is the size of eQVzz/h, for the isotope's tabulated quadrupole moment Q (Stone, IAEA, INDC(NDS)-0833, 2021). A site's number counts its element's sites in the structure's order.", "Our tests had no ²H, and no ¹⁴N in a molecule. Where water or a CH₃, NH₃ or NH₄ group turns, a measured coupling is an average, and can be far smaller.", "The remaining notes are on the crystal's structure and ground state.", "In a crystal of molecules, the gap in r²SCAN+rVV10 was typically 35 to 45% narrower than by G₀W₀ in our tests."], "caution": "Some of these results are doubtful; see the notes after them.", "values": {"sites": {"Li": {"Vzz_1e21_V_per_m2": -0.065, "asymmetry": 0.52, "isotope": "7Li", "quadrupole_coupling_size_MHz": 0.063, "highest_NQR_line_MHz": 0.033}, "C1": {"Vzz_1e21_V_per_m2": 2.33, "asymmetry": 0.23}, "C2": {"Vzz_1e21_V_per_m2": 2.48, "asymmetry": 0.2}, "C3": {"Vzz_1e21_V_per_m2": 2.46, "asymmetry": 0.19}, "C4": {"Vzz_1e21_V_per_m2": -3.99, "asymmetry": 0.13}, "C5": {"Vzz_1e21_V_per_m2": 2.28, "asymmetry": 0.31}, "C6": {"Vzz_1e21_V_per_m2": -4.3, "asymmetry": 0.43}, "C7": {"Vzz_1e21_V_per_m2": 2.28, "asymmetry": 0.25}, "C8": {"Vzz_1e21_V_per_m2": 2.33, "asymmetry": 0.14}, "C9": {"Vzz_1e21_V_per_m2": 1.76, "asymmetry": 0.17}, "O1": {"Vzz_1e21_V_per_m2": 12.7, "asymmetry": 0.19, "isotope": "17O", "quadrupole_coupling_size_MHz": 7.86, "highest_NQR_line_MHz": 2.34}, "O2": {"Vzz_1e21_V_per_m2": 12.1, "asymmetry": 0.32, "isotope": "17O", "quadrupole_coupling_size_MHz": 7.47, "highest_NQR_line_MHz": 2.2}, "N1": {"Vzz_1e21_V_per_m2": -10.6, "asymmetry": 0.01, "Vzz_axis": "at 71° to its shortest bond (to C)", "isotope": "14N", "quadrupole_coupling_size_MHz": 5.24, "highest_NQR_line_MHz": 3.94}, "N2": {"Vzz_1e21_V_per_m2": 6.22, "asymmetry": 0.58, "Vzz_axis": "at 90° to its shortest bond (to C)", "isotope": "14N", "quadrupole_coupling_size_MHz": 3.07, "highest_NQR_line_MHz": 2.75}, "N3": {"Vzz_1e21_V_per_m2": -10.6, "asymmetry": 0.01, "Vzz_axis": "at 71° to its shortest bond (to C)", "isotope": "14N", "quadrupole_coupling_size_MHz": 5.26, "highest_NQR_line_MHz": 3.96}, "H1": {"Vzz_1e21_V_per_m2": 2.72, "asymmetry": 0.06, "isotope": "2H", "quadrupole_coupling_size_MHz": 0.188, "highest_NQR_line_MHz": 0.144}, "H2": {"Vzz_1e21_V_per_m2": 2.81, "asymmetry": 0.08, "isotope": "2H", "quadrupole_coupling_size_MHz": 0.194, "highest_NQR_line_MHz": 0.15}, "H3": {"Vzz_1e21_V_per_m2": 2.63, "asymmetry": 0.07, "isotope": "2H", "quadrupole_coupling_size_MHz": 0.182, "highest_NQR_line_MHz": 0.139}, "H4": {"Vzz_1e21_V_per_m2": 2.78, "asymmetry": 0.07, "isotope": "2H", "quadrupole_coupling_size_MHz": 0.192, "highest_NQR_line_MHz": 0.147}, "H5": {"Vzz_1e21_V_per_m2": 2.76, "asymmetry": 0.04, "isotope": "2H", "quadrupole_coupling_size_MHz": 0.191, "highest_NQR_line_MHz": 0.145}, "H6": {"Vzz_1e21_V_per_m2": 2.71, "asymmetry": 0.07, "isotope": "2H", "quadrupole_coupling_size_MHz": 0.187, "highest_NQR_line_MHz": 0.144}, "H7": {"Vzz_1e21_V_per_m2": 2.63, "asymmetry": 0.07, "isotope": "2H", "quadrupole_coupling_size_MHz": 0.181, "highest_NQR_line_MHz": 0.139}, "H8": {"Vzz_1e21_V_per_m2": 2.82, "asymmetry": 0.06, "isotope": "2H", "quadrupole_coupling_size_MHz": 0.195, "highest_NQR_line_MHz": 0.149}, "H9": {"Vzz_1e21_V_per_m2": 2.75, "asymmetry": 0.06, "isotope": "2H", "quadrupole_coupling_size_MHz": 0.19, "highest_NQR_line_MHz": 0.146}, "H10": {"Vzz_1e21_V_per_m2": 2.63, "asymmetry": 0.05, "isotope": "2H", "quadrupole_coupling_size_MHz": 0.181, "highest_NQR_line_MHz": 0.139}, "H11": {"Vzz_1e21_V_per_m2": 2.61, "asymmetry": 0.08, "isotope": "2H", "quadrupole_coupling_size_MHz": 0.18, "highest_NQR_line_MHz": 0.139}, "H12": {"Vzz_1e21_V_per_m2": 2.73, "asymmetry": 0.07, "isotope": "2H", "quadrupole_coupling_size_MHz": 0.189, "highest_NQR_line_MHz": 0.145}, "H13": {"Vzz_1e21_V_per_m2": 3.09, "asymmetry": 0.18, "isotope": "2H", "quadrupole_coupling_size_MHz": 0.214, "highest_NQR_line_MHz": 0.17}, "H14": {"Vzz_1e21_V_per_m2": 2.75, "asymmetry": 0.03, "isotope": "2H", "quadrupole_coupling_size_MHz": 0.19, "highest_NQR_line_MHz": 0.144}, "H15": {"Vzz_1e21_V_per_m2": 2.8, "asymmetry": 0.03, "isotope": "2H", "quadrupole_coupling_size_MHz": 0.194, "highest_NQR_line_MHz": 0.147}, "H16": {"Vzz_1e21_V_per_m2": 2.68, "asymmetry": 0.05, "isotope": "2H", "quadrupole_coupling_size_MHz": 0.185, "highest_NQR_line_MHz": 0.141}, "H17": {"Vzz_1e21_V_per_m2": 2.78, "asymmetry": 0.07, "isotope": "2H", "quadrupole_coupling_size_MHz": 0.192, "highest_NQR_line_MHz": 0.147}, "H18": {"Vzz_1e21_V_per_m2": 2.58, "asymmetry": 0.07, "isotope": "2H", "quadrupole_coupling_size_MHz": 0.178, "highest_NQR_line_MHz": 0.137}, "H19": {"Vzz_1e21_V_per_m2": 2.86, "asymmetry": 0.03, "isotope": "2H", "quadrupole_coupling_size_MHz": 0.197, "highest_NQR_line_MHz": 0.15}, "H20": {"Vzz_1e21_V_per_m2": 2.61, "asymmetry": 0.07, "isotope": "2H", "quadrupole_coupling_size_MHz": 0.181, "highest_NQR_line_MHz": 0.139}, "S": {"Vzz_1e21_V_per_m2": 2.75, "asymmetry": 0.92, "isotope": "33S", "quadrupole_coupling_size_MHz": 4.62, "highest_NQR_line_MHz": 2.62}}}, "structure": {"cell": {"a": 8.517, "b": 8.586, "c": 10.638, "alpha": 84.73, "beta": 70.01, "gamma": 61.88}, "sites": [["Li", "2i", 0.0206, 0.3205, 0.3358], ["C", "2i", 0.1151, 0.8104, 0.8326], ["C", "2i", 0.1522, 0.9591, 0.2149], ["C", "2i", 0.1774, 0.5237, 0.1345], ["C", "2i", 0.1871, 0.1958, 0.563], ["C", "2i", 0.1893, 0.1796, 0.068], ["C", "2i", 0.2853, 0.1684, 0.6483], ["C", "2i", 0.3357, 0.2036, 0.1028], ["C", "2i", 0.3758, 0.354, 0.2605], ["C", "2i", 0.4205, 0.7364, 0.4501], ["O", "2i", 0.2271, 0.4898, 0.631], ["O", "2i", 0.3691, 0.3123, 0.7993], ["N", "2i", 0.0622, 0.1451, 0.1871], ["N", "2i", 0.0993, 0.2226, 0.492], ["N", "2i", 0.2443, 0.3587, 0.1995], ["H", "2i", 0.0629, 0.9374, 0.3088], ["H", "2i", 0.0715, 0.5356, 0.0936], ["H", "2i", 0.0924, 0.8881, 0.9199], ["H", "2i", 0.1109, 0.6352, 0.2089], ["H", "2i", 0.1045, 0.2997, 0.0284], ["H", "2i", 0.1876, 0.6697, 0.8463], ["H", "2i", 0.1758, 0.8714, 0.1336], ["H", "2i", 0.2061, 0.8392, 0.7438], ["H", "2i", 0.2891, 0.9212, 0.2238], ["H", "2i", 0.2596, 0.0729, -0.0127], ["H", "2i", 0.2949, 0.5305, 0.0524], ["H", "2i", 0.3016, 0.4643, 0.3376], ["H", "2i", 0.3341, 0.0481, 0.6982], ["H", "2i", 0.3217, 0.871, 0.4386], ["H", "2i", 0.3774, 0.6421, 0.4317], ["H", "2i", 0.4142, 0.0871, 0.1494], ["H", "2i", 0.4273, 0.2308, 0.3087], ["H", "2i", 0.4375, 0.2156, 0.0105], ["H", "2i", 0.4304, 0.7262, 0.5502], ["H", "2i", 0.4971, 0.364, 0.1859], ["S", "2i", 0.3511, 0.3185, 0.6678]], "relaxed_in": "r²SCAN+rVV10", "starting_structure": "a measured one from the Crystallography Open Database"}, "ground_state": {"method": "r²SCAN+rVV10", "program": "dft", "energy_above_hull_meV_per_atom": 196, "magnetic_order": "none"}, "notes_on_the_results": {"notes": ["By Löwdin's projections, N1's p orbital along the axis of Vzz holds 1.68 electrons, and the two across it 1.14 each on average; N2's p orbital along the axis of Vzz holds 1.12 electrons, and the two across it 1.41 each on average; N3's p orbital along the axis of Vzz holds 1.68 electrons, and the two across it 1.14 each on average. These counts move charge from anions to cations, so they compare only between sites with like neighbours, and to about 0.03 electron. In our tests such counts followed large changes of a gradient, but not always those of about 10%.", "Where the asymmetry is near 1, Vzz's sign and axis say little.", "The remaining notes are on the crystal's structure and ground state.", "Its volume ends 5% smaller than in the measured structure from which it began. The calculation leaves out thermal and zero-point expansion."]}, "run_times": {"this_property": ["r²SCAN+rVV10 single point with electric field gradients (72 atoms, 75 k-points): 29 s on 16 vCPUs (AMD EPYC).", "r²SCAN+rVV10 single point (72 atoms, 75 k-points): 53 s on 16 vCPUs (AMD EPYC).", "Together these used 22 vCPU-minutes."]}}